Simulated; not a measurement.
{"formula": "Mg2P2Se6", "space_group": "R-3", "property": "Seebeck coefficient against doping and temperature", "of": {"carriers": "electrons"}, "method": {"name": "Boltzmann equation at a constant relaxation time, on HSE06's bands with spin–orbit coupling, as our own script fitted them to its levels and r²SCAN's", "program": "The DFT code and BoltzTraP2 26.3.1"}, "notes": ["BoltzTraP2 interpolated the bands from 282 k-points that symmetry leaves distinct, and misses further points near the edges by about 1 meV.", "Each mass is that of one parabolic band with as many electrons and the same conductivity or Seebeck coefficient.", "While one sign of carrier conducts, the coefficient depends on how the relaxation time changes with energy, and not on its length. The second set of values has scattering in proportion to the density of states, which in doped crystals missed measurements by more, nearly always falling short, and sometimes had the wrong sign.", "The highest power factor is sought among the dopings of 10¹⁷ to 10²¹ per cm³ that give the coefficient the carriers' own sign, and leave the Fermi level within 0.5 eV of the gap.", "Doping only moves the Fermi level in the static crystal's bands, which is crude at 10²¹ per cm³. Phonon drag and polarons are left out, and whether the crystal can be so doped or so heated isn't calculated.", "The remaining notes are on the crystal's structure and ground state.", "The gap in r²SCAN+rVV10 is typically 20 to 30% too narrow, by our tests."], "caution": "Some of these results are doubtful; see the notes after them.", "values": {"net_doping_per_cm3": [1e+18, 1e+19, 1e+20, 1e+21], "seebeck_coefficient_microvolt_per_K": {"300 K": [-589, -391, -194, -49], "600 K": [-658, -460, -263, -99], "900 K": [-708, -510, -313, -136]}, "seebeck_coefficient_with_scattering_by_density_of_states_microvolt_per_K": {"300 K": [-579, -380, -184, -8], "600 K": [-632, -434, -235, -46], "900 K": [-666, -468, -269, -80]}, "seebeck_coefficient_by_axis_microvolt_per_K": {"a": {"300 K": [-589, -391, -194, -49], "600 K": [-658, -460, -263, -99], "900 K": [-708, -509, -313, -135]}, "c": {"300 K": [-590, -393, -202, -82], "600 K": [-699, -501, -308, -156], "900 K": [-777, -580, -384, -207]}}, "conductivity_over_relaxation_time_1e18_per_ohm_m_s": {"300 K": [0.045, 0.45, 4.4, 37], "600 K": [0.041, 0.41, 4.1, 36], "900 K": [0.038, 0.38, 3.7, 34]}, "conductivity_over_relaxation_time_by_axis_1e18_per_ohm_m_s": {"a": {"300 K": [0.067, 0.67, 6.6, 55], "600 K": [0.062, 0.62, 6.1, 53], "900 K": [0.057, 0.57, 5.6, 50]}, "c": {"300 K": [0.00032, 0.0032, 0.031, 0.39], "600 K": [0.00035, 0.0035, 0.035, 0.45], "900 K": [0.00041, 0.0042, 0.042, 0.51]}}, "fermi_level_above_the_conduction_band_bottom_eV": {"300 K": [-0.12, -0.06, 0.0, 0.17], "600 K": [-0.29, -0.17, -0.04, 0.16], "900 K": [-0.48, -0.3, -0.11, 0.13]}, "conductivity_mass_in_electron_masses": {"300 K": [0.63, 0.63, 0.64, 0.77], "600 K": [0.68, 0.68, 0.69, 0.79], "900 K": [0.74, 0.74, 0.75, 0.84]}, "seebeck_mass_in_electron_masses": {"300 K": [2.1, 2.1, 2.0, 1.6], "600 K": [1.8, 1.8, 1.8, 1.8], "900 K": [1.8, 1.8, 1.7, 1.8]}, "highest_power_factor_over_relaxation_time_1e10_W_per_m_K2_s": {"300 K": 17, "600 K": 36, "900 K": 62}, "doping_at_that_power_factor_per_cm3": {"300 K": 1e+20, "600 K": 4e+20, "900 K": 8e+20}, "seebeck_coefficient_at_that_power_factor_microvolt_per_K": {"300 K": -171, "600 K": -150, "900 K": -148}, "gap_of_these_bands_eV": 2.99}, "structure": {"cell": {"a": 6.394, "c": 20.234}, "sites": [["Mg", "6c", 0, 0, 0.1678], ["P", "6c", 0, 0, 0.4451], ["Se", "18f", 0.0016, 0.3384, 0.2514]], "relaxed_in": "r²SCAN+rVV10", "starting_structure": "a measured one from the Crystallography Open Database"}, "ground_state": {"method": "r²SCAN+rVV10", "program": "dft", "energy_above_hull_meV_per_atom": 0, "magnetic_order": "none"}, "notes_on_the_results": {"notes": ["The bands are r²SCAN's, corrected by a fit to HSE06's own levels at 34 k-points. Near the edges the fit misses a point that is left out of it by about 2 meV, on average.", "The bands have a gap of 2.99 eV, against a gap of 2.46 eV in r²SCAN with spin–orbit coupling.", "Within 0.3 eV of their bottom, the conduction bands have minima at a point near k = (0.33, 0.32, 0.39) (2 valleys), at a point near k = (0.32, 0.33, 0.4) (2 valleys, 0.20 eV higher) and at Γ (one valley, 0.24 eV higher). Here k is in the reciprocal axes of the conventional cell. Valleys with a barrier of under 15 meV between them count as one.", "The values without an axis are for grains of all orientations side by side. It can conduct under 5% as well along c as it does at best, so the coefficient there is of little use."], "on_the_method": {"known_error": "In our only tests with gaps over 1 eV in r²SCAN, on three oxides and TiCoSb, whose gaps reach 2.2 eV, it fell short of all 14 measured coefficients, typically by a third."}}, "run_times": {"this_property": ["r²SCAN single point, 2 runs (10 atoms): 6 s (50 k-points) and 24 s (196 k-points) on 4 vCPUs (Intel Xeon).", "r²SCAN single point with band energies, 3 runs (10 atoms, 50 k-points): from 7 s (bands at 45 k-points) to 22 s (bands at 65 k-points) on 4 vCPUs (Intel Xeon), summing to 38 s.", "r²SCAN+SOC single point with band energies, 7 runs (10 atoms, 50 k-points): from 8 s (bands at 4 k-points) to 34 s (bands at 116 k-points) on 16 vCPUs (AMD EPYC), summing to 2.0 min.", "Gaussian-process model of a hybrid's correction to the bands, 3 runs: 1 s each on 4 vCPUs (Intel Xeon), summing to 3 s.", "HSE06+SOC single point with band energies, 2 runs (10 atoms, 16 k-points, light settings): 1.9 min (bands at 12 k-points) and 2.4 min (bands at 18 k-points) on 16 vCPUs (AMD EPYC).", "BoltzTraP2, band interpolation and Boltzmann transport (10 atoms, 9 bands, 282 irreducible k-points): 5 s on 4 vCPUs (Intel Xeon).", "BoltzTraP2, band interpolation and search for valleys (10 atoms, 9 bands, 282 irreducible k-points): 3 s on 4 vCPUs (Intel Xeon).", "Together these used 1.8 vCPU-hours."]}}